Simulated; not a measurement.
{"formula": "Ag2ZnCoF6", "space_group": "P2_1/c", "property": "electric field gradients and quadrupole couplings", "method": {"name": "r²SCAN+U (U = 2.3 eV on Co)", "program": "dft", "known_error": "In our tests on 74 crystals, none a known magnet or with a U, 83 quadrupole couplings lay typically 10% from the measured ones, but small ones can be far off, and in four salts with nearly degenerate d orbitals Fe's Mössbauer splittings were mostly 1.6 to 3 times too large."}, "notes": ["The gradients are for atoms at rest. Vzz is the tensor's principal value of largest size. A coupling is the size of eQVzz/h, for the isotope's tabulated quadrupole moment Q (Stone, IAEA, INDC(NDS)-0833, 2021). A site's number counts its element's sites in the structure's order.", "The gradients are those of the magnetic state, whose order, uneven filling of the orbitals or slight distortion can give a site a gradient or an asymmetry that the structure's symmetry forbids. Where it makes a site's atoms differ, the largest is given. An NQR line leaves out the hyperfine field of that order, which would split it.", "The remaining notes are on the crystal's structure and ground state.", "In our tests on five chlorides and bromides, the gap in r²SCAN with a U was up to 1.5 eV too narrow. We have tested no fluoride, whose gap may be several eV too narrow.", "r²SCAN+U can choose the wrong magnetic order, or give one to a crystal that really has none."], "caution": "The crystal's structure or ground state is in some doubt; see the notes after the results.", "values": {"sites": {"Ag": {"Vzz_1e21_V_per_m2": -2.94, "asymmetry": 0.18}, "Zn": {"Vzz_1e21_V_per_m2": 0.28, "asymmetry": 0.36, "isotope": "67Zn", "quadrupole_coupling_size_MHz": 0.837, "highest_NQR_line_MHz": 0.245}, "Co": {"Vzz_1e21_V_per_m2": 9.4, "asymmetry": 0.11, "Vzz_axis": "at 55° to its shortest bond (to F)", "isotope": "59Co", "quadrupole_coupling_size_MHz": 95.4, "highest_NQR_line_MHz": 20.4}, "F1": {"Vzz_1e21_V_per_m2": 6.36, "asymmetry": 0.39}, "F2": {"Vzz_1e21_V_per_m2": 6.62, "asymmetry": 0.3}, "F3": {"Vzz_1e21_V_per_m2": 6.75, "asymmetry": 0.31}}}, "structure": {"cell": {"a": 5.626, "b": 5.623, "c": 9.706, "beta": 125.62}, "sites": [["Ag", "4e", 0.2583, 0.0326, 0.7501], ["Zn", "2a", 0, 0, 0], ["Co", "2d", 0.5, 0, 0.5], ["F", "4e", 0.1641, 0.0183, 0.2489], ["F", "4e", 0.2608, 0.7172, 0.0458], ["F", "4e", 0.3241, 0.217, 0.0427]], "relaxed_in": "r²SCAN+U (U = 2.3 eV on Co)", "starting_structure": "a calculated one from the Alexandria database"}, "ground_state": {"method": "r²SCAN+U", "program": "dft", "energy_above_hull_meV_per_atom": 0, "magnetic_order": "antiferromagnetic"}, "notes_on_the_results": {"notes": ["Among the atoms of Co, Vzz lies along 2 different directions.", "By Löwdin's projections, Co's d orbitals hold 7.18 electrons, and dxy + dx²−y² − (dxz + dyz)/2 − dz² is +0.34, with z along the axis of Vzz. These counts move charge from anions to cations, so they compare only between sites with like neighbours, and to about 0.03 electron. A positive imbalance makes Vzz more positive, but uneven p orbitals, which aren't counted, often outweigh it.", "The remaining notes are on the crystal's structure and ground state.", "The electrons with a U may settle in several states, and this is the lowest that a search found in this cell."]}, "run_times": {"this_property": ["r²SCAN+U single point with electric field gradients (40 atoms, 96 k-points, spin-polarised): 2.6 min on 16 vCPUs (AMD EPYC).", "r²SCAN+U single point (40 atoms, 96 k-points, spin-polarised): 3.2 min on 16 vCPUs (AMD EPYC).", "Together these used 93 vCPU-minutes."]}}